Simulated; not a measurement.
{"formula": "Sr3Al11", "space_group": "Immm", "property": "relaxed structure and formation energy", "method": {"name": "r²SCAN", "program": "dft", "known_error": "On alloys and other crystals with few anions or none in our tests, it missed measured formation enthalpies by 0.05 eV per atom and volumes by 1.5% on average. Its competing phases and elements may have used any of our builds. Put on one zero, their energies agreed within 0.13 meV per atom in nine of ten, but about one magnetic run in fifty ended in another state."}, "notes": ["A learned potential took the relaxation's first steps, and DFT finished it. No distortion of lower symmetry was looked for, except any that an order of spins or orbitals brings, so the crystal may be unstable against one.", "The hull is built from a list of measured and predicted phases of these elements, in the same method. Most of those were relaxed by a learned potential and then loosely by DFT, which in a few left the potential's cell as it was.", "The states at the Fermi level are averaged over about 0.1 eV.", "A label such as Sr1 counts that element's sites, in the structure's order.", "The formation energy is relative to fcc Sr (ferromagnetic in r²SCAN, unlike the real metal; the moments lower that metal by about 8 meV per Sr atom) and fcc Al.", "Our list of phases has no other structure of this formula, so none was compared."], "values": {"formation_energy_eV_per_atom": -0.198, "energy_above_hull_meV_per_atom": 66, "cohesive_energy_eV_per_atom": 3.4, "band_gap_eV": 0.0, "states_at_fermi_level_per_eV_per_atom": 0.38, "unenhanced_sommerfeld_coefficient_mJ_per_K2_per_mol_of_atoms": 0.9, "density_g_per_cm3": 3.05, "volume_Å3_per_atom": 21.77, "magnetic_order": "none", "dimensions_of_bonding": 3, "is_polar": false, "nearest_neighbours_Å": {"Al–Al": 2.68, "Sr–Al": 3.28}, "neighbours": {"Sr1": "16 Al (12 at 3.38 and 4 at 3.74 Å)", "Sr2": "14 Al at 3.28 to 3.63 Å", "Al1": "8 Al (4 at 2.95 and 4 at 3.11 Å) and 4 Sr at 3.36 Å [cuboctahedron]", "Al2": "8 Al (2 at 2.68, 4 at 2.91 and 2 at 3.11 Å) and 4 Sr (2 at 3.30 and 2 at 3.74 Å)", "Al3": "6 Al at 2.70 to 2.95 Å and 4 Sr (2 at 3.28, 1 at 3.38 and 1 at 3.63 Å)", "Al4": "5 Al at 2.68 to 2.79 Å and 4 Sr (2 at 3.28 and 2 at 3.38 Å)"}, "lowest_mixture_of_other_formulas": [{"formula": "SrAl4", "space_group": "I4/mmm", "share_of_atoms": 0.893, "formation_energy_eV_per_atom": -0.26, "structure_is_from": "the Materials Project"}, {"formula": "SrAl2", "space_group": "Imma", "share_of_atoms": 0.107, "formation_energy_eV_per_atom": -0.3, "structure_is_from": "the Materials Project"}], "energy_above_that_mixture_meV_per_atom": 66}, "structure": {"cell": {"a": 4.488, "b": 10.275, "c": 13.217}, "sites": [["Sr", "2a", 0, 0, 0], ["Sr", "4i", 0, 0, 0.3108], ["Al", "2d", 0.5, 0, 0.5], ["Al", "4h", 0, 0.2093, 0.5], ["Al", "8l", 0, 0.2757, 0.1397], ["Al", "8l", 0, 0.3676, 0.3385]], "relaxed_in": "r²SCAN", "before_relaxation": {"source": "a calculated one from the Open Quantum Materials Database", "space_group": "Immm", "cell": {"a": 4.503, "b": 10.303, "c": 13.251}, "sites": [["Sr", "2a", 0, 0, 0], ["Sr", "4i", 0, 0, 0.3114], ["Al", "2d", 0.5, 0, 0.5], ["Al", "4h", 0, 0.2087, 0.5], ["Al", "8l", 0, 0.276, 0.1399], ["Al", "8l", 0, 0.3676, 0.3381]]}}, "notes_on_the_results": {"notes": ["The relaxed crystal is itself among the listed phases, one built by analogy with a form of Sr₃In₁₁.", "No moments survive from a start with parallel spins."]}, "run_times": {"relaxation_and_ground_state": ["The learned potential PET-MAD, first guess at the structure, which DFT may not use (14 atoms): 12 s on 4 vCPUs (AMD EPYC).", "r²SCAN single point, 2 runs (14 atoms): 8 s (135 k-points, light settings) and 18 s (45 k-points, spin-polarised) on 4 vCPUs (AMD EPYC).", "r²SCAN single point, 2 runs (14 atoms): 8 s (288 k-points) and 8 s (135 k-points, spin-polarised, light settings) on 16 vCPUs (AMD EPYC).", "r²SCAN relaxation (14 atoms, 135 k-points, 5 steps): 7 s on 16 vCPUs (AMD EPYC).", "r²SCAN single point with band energies (14 atoms, 135 k-points, bands at 148 k-points): 11 s on 16 vCPUs (AMD EPYC).", "Together these used 12 vCPU-minutes."]}}